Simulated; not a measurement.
{"what": "The passage of one Cd atom through graphene with a trivacancy.", "series": ["Metals through graphene with a trivacancy (the metal changes)", "Cd through openings in graphene (the opening changes)"], "method": "Plane-wave PAW DFT in our DFT code, with a smooth cutoff about 390 eV, Gaussian smearing of 0.05 eV, a dipole correction and a search for lower electronic states at each minimum and top. Structures, and every value that names no other method, are from r²SCAN+rVV10 on a shifted 2×2 k-mesh, at its own lattice constant. The values of HSE06+rVV10, rev-vdW-DF2, RPBE are single points at those structures, and not their own minima or saddles. HSE06's rVV10 has our DFT code's own fitted damping. RPBE has no dispersion. Each value under energies includes the change that r²SCAN+rVV10 gave on a shifted 4×4 k-mesh. The periodic cell is neutral, with one guest, and the sheet free-standing, with no substrate, metal film or field. Energies are static, with no zero-point or thermal terms, and with collinear spin and no spin–orbit coupling.", "search": "The learned potential PET-MAD-S 1.6 proposed the structures: it dropped the atom on up to ten spots of each face (or of one, where they're alike) and put it at 16 random places in the sheet, all within 2.9 Å of the defect's middle, and relaxed 3 ways through, of which 1 had its minima relaxed in DFT. The minima and tops given here were then relaxed in r²SCAN+rVV10, with every atom free and the cell fixed, the tops by a climbing elastic band. The atom was also dropped into the widest channel in r²SCAN+rVV10 itself. The path is the lowest over all those hops, which may be joined through copies by symmetry. Hops that looked far lower than the highest weren't climbed. No path was tried on which the atom stays behind in place of one of the sheet's, so a lower route may exist. As the faces are alike, r²SCAN+rVV10 also climbed a band, with no proposal, from one or more of the stops on the lowest path found until then to the same stop turned over, so that the way out could be a copy of the way in.", "lab_check": "The barriers are unchecked, as we found no measured one for a metal's passage through a known opening. Against related measurements, mostly on supported sheets or bulk crystals, r²SCAN+rVV10 missed two of our marks. Taking a top under the free atom's energy plus 0.3 eV as passable, it gave 4 of 5 reported outcomes (3 of them inferred with DFT's help), but not the only one that was blocked, Au at bilayer silica. For K on graphene it gave a binding 46% (0.46 eV) stronger, and a height just over 7% lower, than those on graphite, against marks of 25% and 7%. It met our marks on 6 bond lengths in graphene's holes (1.2% off on average; 4 are EXAFS fits of N-doped carbon powders) and on adatoms' sites and magnetism (5 of 6 right, but not Co's site).", "known_errors": "The search can miss a lower path or minimum. A second one, with other random starts and twice the effort, moved 5 of 58 random cases' barriers by over 0.1 eV: one down by 0.4 eV (53%), and four up by 8 to 14%. Another learned potential led DFT to a barrier over 0.1 eV lower in 2 of 27 (by 4 to 5%), and to such a deeper minimum in 1 of 28 (by 7% of its binding). Cells about twice as large moved 10 barriers by 0.05 eV on average (1.5% of their mean, but 45% of the smallest), and their binding energies by up to 7%, though the cases that depend most on the k-mesh weren't among them. In 4 cases VASP, on the same structures, differed by up to 0.02 eV in the barrier (at most 8%) and up to 0.13 eV in the binding energy (29% of that one).", "definitions": "A minimum counts if the guest has pulled none of the sheet's atoms from its place and lies within 3.7 Å of the defect's axis, or else only where no other was found. A landing is the lowest such one that an atom dropped from that side relaxed into, which can lie within the sheet, or at which the proposed paths stopped at over 0.5 Å from the middle on that side, if the way from there has the same top. A barrier is the path's top over that landing, so it leaves out the energy to get away again afterwards. The binding energy is the free atom's and the empty sheet's, less that of the deepest minimum that counts, which needn't lie on the path. A height is over the sheet's middle plane, as that lies about the atom. The solid metal is hcp Cd.", "empty_sheet": {"cell": "C69", "unstrained_lattice_constant_A": 2.455, "faces_are_alike": true, "widest_straight_channel_radius_to_the_nuclei_A": 1.91, "buckling_A": 0.0, "cell_moment_muB": {"r²SCAN+rVV10": 1.0, "HSE06+rVV10": 1.0, "rev-vdW-DF2": 1.0, "RPBE": 1.0}, "about_the_moments": "On the finer k-mesh r²SCAN+rVV10 gives the cell 0.5 μB, so these moments, and the splitting of any levels, come partly from the coarser one.", "work_function_of_the_upper_face_eV": 4.8, "about": "This is the lowest form that was found from starts near the plain cut. One whose atoms have hopped to other sites could be lower.", "largest_move_as_the_opening_relaxed_A": 0.47}, "free_atom_moment_muB": {"r²SCAN+rVV10": 0.0, "HSE06+rVV10": 0.0, "rev-vdW-DF2": 0.0, "RPBE": 0.0}, "outcome": "A trap lies on the path, out of which the atom has to climb about 0.4 eV in r²SCAN+rVV10, more than the barrier from above. In r²SCAN+rVV10 the opening holds the atom 1.2 eV more tightly than the perfect sheet does, so getting away costs more than passing.", "energies": {"barrier_from_above_eV": {"r²SCAN+rVV10": 0.05, "HSE06+rVV10": 0.15, "rev-vdW-DF2": 0.09, "RPBE": 0.19}, "binding_energy_eV": {"r²SCAN+rVV10": 1.34, "HSE06+rVV10": 1.27, "rev-vdW-DF2": 0.44, "RPBE": -0.59}, "top_over_the_free_atom_eV": {"r²SCAN+rVV10": -0.95, "HSE06+rVV10": -0.94, "rev-vdW-DF2": -0.55, "RPBE": 0.22}, "top_over_the_deepest_minimum_eV": {"r²SCAN+rVV10": 0.38, "HSE06+rVV10": 0.33}, "deepest_minimum_over_the_solid_metal_eV": {"r²SCAN+rVV10": -0.01}, "top_over_the_solid_metal_eV": {"r²SCAN+rVV10": 0.37}, "deepest_minimum_over_an_adatom_on_the_perfect_sheet_eV": {"r²SCAN+rVV10": -1.16, "HSE06+rVV10": -1.1, "rev-vdW-DF2": -0.3, "RPBE": 0.47}, "top_over_an_adatom_on_the_perfect_sheet_eV": {"r²SCAN+rVV10": -0.78, "HSE06+rVV10": -0.77, "rev-vdW-DF2": -0.41, "RPBE": 0.1}}, "landing_from_above": {"height_A": 1.31, "nearest_neighbours_A": {"C": [2.12]}, "guest_hirshfeld_moment_muB": 0.0, "guest_bader_charge_e": 0.91, "largest_move_of_a_sheet_atom_A": 0.5, "cell_moment_muB": {"r²SCAN+rVV10": 0.0, "HSE06+rVV10": 0.0, "rev-vdW-DF2": 0.0, "RPBE": 0.0}, "work_function_of_the_upper_face_eV": 3.92}, "deepest_minimum": {"height_A": 0.07, "nearest_neighbours_A": {"C": [2.05, 2.05, 2.21, 2.29]}, "guest_hirshfeld_moment_muB": 0.09, "guest_bader_charge_e": 0.92, "sheet_bonds_opened": ["C–C from 1.81 to 2.74 Å", "C–C from 1.84 to 2.66 Å"], "largest_move_of_a_sheet_atom_A": 0.77, "cell_moment_muB": {"r²SCAN+rVV10": 2.0, "HSE06+rVV10": 2.0, "rev-vdW-DF2": 2.0, "RPBE": 2.0}, "work_function_of_the_upper_face_eV": 4.38}, "top_of_the_path": {"height_A": 1.23, "nearest_neighbours_A": {"C": [2.1, 2.17]}, "guest_hirshfeld_moment_muB": 0.02, "guest_bader_charge_e": 0.86, "sheet_bonds_opened": ["C–C from 1.81 to 2.36 Å"], "largest_move_of_a_sheet_atom_A": 0.53, "cell_moment_muB": {"r²SCAN+rVV10": 0.0, "HSE06+rVV10": 0.0, "rev-vdW-DF2": 0.0, "RPBE": 0.0}, "work_function_of_the_upper_face_eV": 4.06, "energy_of_bending_the_sheet_alone_eV": 0.94}, "path": {"about": "From above to below, in r²SCAN+rVV10, without the finer mesh. Energies count from the landing from above, and the images' include the smearing's entropy.", "steps": [{"minimum_eV": 0.0, "height_A": 1.31, "nearest_neighbours_A": {"C": [2.12]}}, {"hop": "climbed", "top_eV": 0.05, "images_height_A": [1.31, 1.23, 0.75, 0.21, 0.07], "images_eV": [0.0, 0.05, -0.14, -0.27, -0.33], "images_cell_moment_muB": [0.0, 0.0, 2.0, 2.0, 2.0]}, {"minimum_eV": -0.33, "height_A": 0.07, "nearest_neighbours_A": {"C": [2.05, 2.05, 2.21, 2.29]}}, {"hop": "climbed", "top_eV": -0.27, "images_height_A": [0.07, 0.06, 0.05, 0.03, -0.0, -0.03, -0.06, -0.09, -0.07], "images_eV": [-0.33, -0.32, -0.31, -0.28, -0.27, -0.29, -0.31, -0.32, -0.33], "images_cell_moment_muB": [2.0, 2.0, 2.0, 2.0, 2.0, 2.0, 2.0, 2.0, 2.0]}, {"minimum_eV": -0.33, "height_A": -0.07, "nearest_neighbours_A": {"C": [2.05, 2.05, 2.21, 2.29]}}, {"hop": "a copy of another by symmetry", "top_eV": 0.05, "images_height_A": [-0.07, -0.21, -0.75, -1.23, -1.31], "images_eV": [-0.33, -0.27, -0.14, 0.05, 0.0], "images_cell_moment_muB": [2.0, 2.0, 2.0, 0.0, 0.0]}, {"minimum_eV": 0.0, "height_A": -1.31, "nearest_neighbours_A": {"C": [2.12]}}], "crosses_this_far_from_the_axis_A": 0.5, "higher_paths_tops_eV": [0.09]}, "structures": {"about": "Cartesian positions in Å, from r²SCAN+rVV10, of the guest and of 24 of the sheet's atoms about its way.", "cell": [[14.728, 0.0, 0.0], [-7.364, 12.755, 0.0], [0.0, 0.0, 14.0]], "empty": ["C -1.23 2.19 0.00", "C 0.00 1.60 0.00", "C -1.24 3.63 0.00", "C 2.44 -4.03 0.00", "C 1.39 -1.63 0.00", "C 2.46 -2.60 0.00", "C 2.37 -0.11 0.00", "C 3.69 -0.62 0.00", "C 1.23 2.19 0.00", "C 2.40 1.37 0.00", "C 0.00 4.33 0.00", "C 1.24 3.63 0.00", "C 3.74 -2.02 0.00", "C 3.64 2.16 0.00", "C -3.69 -0.61 0.00", "C -3.74 -2.02 0.00", "C -2.46 -2.60 0.00", "C -2.38 -0.10 0.00", "C -3.65 2.17 0.00", "C -2.40 1.37 0.00", "C 0.00 -3.87 0.00", "C 1.20 -4.69 0.00", "C -1.38 -1.64 0.00", "C 0.00 -2.23 0.00"], "landing_from_above": ["Cd 0.01 -0.31 1.39", "C -1.21 2.23 0.24", "C 0.00 1.62 0.50", "C -1.23 3.65 0.07", "C 2.45 -4.05 -0.03", "C 1.38 -1.72 -0.01", "C 2.48 -2.62 -0.01", "C 2.41 -0.05 0.02", "C 3.69 -0.61 0.00", "C 1.21 2.23 0.23", "C 2.40 1.42 0.10", "C 0.00 4.35 0.05", "C 1.23 3.65 0.06", "C 3.74 -2.01 -0.03", "C 3.64 2.19 0.03", "C -3.69 -0.61 0.00", "C -3.74 -2.01 -0.03", "C -2.48 -2.62 -0.02", "C -2.41 -0.05 0.02", "C -3.64 2.19 0.03", "C -2.39 1.41 0.10", "C 0.00 -3.92 -0.04", "C 1.21 -4.71 -0.03", "C -1.38 -1.72 -0.02", "C 0.00 -2.35 -0.06"], "deepest_minimum": ["Cd 0.34 -0.35 0.14", "C -1.21 2.31 -0.18", "C 0.00 1.65 -0.19", "C -1.22 3.72 -0.17", "C 2.46 -4.15 0.21", "C 1.21 -2.16 0.53", "C 2.45 -2.73 0.29", "C 2.47 0.20 -0.08", "C 3.63 -0.56 0.02", "C 1.22 2.33 -0.19", "C 2.45 1.59 -0.13", "C 0.00 4.43 -0.16", "C 1.23 3.74 -0.19", "C 3.66 -1.99 0.14", "C 3.68 2.28 -0.11", "C -3.67 -0.56 -0.04", "C -3.66 -1.98 0.06", "C -2.41 -2.67 0.19", "C -2.52 0.19 -0.12", "C -3.68 2.27 -0.12", "C -2.45 1.57 -0.15", "C 0.00 -4.22 0.25", "C 1.24 -4.88 0.19", "C -1.17 -2.04 0.41", "C 0.00 -2.84 0.43"], "top_of_the_path": ["Cd 0.43 -0.25 1.35", "C -1.19 2.23 0.26", "C 0.03 1.64 0.53", "C -1.22 3.65 0.07", "C 2.44 -4.08 0.03", "C 1.26 -1.90 0.23", "C 2.45 -2.65 0.11", "C 2.49 0.10 -0.02", "C 3.69 -0.58 0.01", "C 1.23 2.28 0.23", "C 2.44 1.51 0.10", "C 0.00 4.37 0.04", "C 1.24 3.69 0.04", "C 3.70 -2.00 0.05", "C 3.68 2.24 0.01", "C -3.68 -0.62 -0.01", "C -3.75 -2.02 -0.07", "C -2.49 -2.65 -0.07", "C -2.40 -0.06 0.05", "C -3.63 2.18 0.06", "C -2.37 1.40 0.14", "C -0.03 -3.98 -0.06", "C 1.20 -4.75 -0.01", "C -1.38 -1.79 -0.03", "C -0.07 -2.46 -0.02"]}, "run_times": ["relaxation with r²SCAN+rVV10 in our DFT code (2 atoms): 4 s on 8 vCPUs (AMD EPYC).", "starting structures, relaxed by the learned potential PET-MAD-S 1.6 (69 atoms): 50 s on 4 vCPUs (AMD EPYC).", "r²SCAN+rVV10 relaxations in our DFT code, with searches for lower electronic states, 23 runs (69 to 70 atoms): 84 to 593 s each on 16 vCPUs (AMD EPYC, AMD EPYC 9755, Intel Xeon).", "a search for resting places and paths, by the learned potential PET-MAD-S 1.6 (70 atoms): 399 s on 8 vCPUs (AMD EPYC).", "r²SCAN+rVV10 climbing elastic band in our DFT code, with a search for lower electronic states at its top, 3 runs (70 atoms): 545 to 1,280 s each on 16 vCPUs (AMD EPYC).", "single points in our DFT code, with searches for lower electronic states, by r²SCAN+rVV10, rev-vdW-DF2, RPBE, 5 runs (1 to 70 atoms): 16 to 502 s each on 16 vCPUs (AMD EPYC, Intel Xeon).", "HSE06+rVV10 single point in our DFT code, started from r²SCAN+rVV10's, with searches for lower electronic states, 4 runs (1 to 70 atoms): 13 to 38 s each on one H100.", "single points in our DFT code, with searches for lower electronic states, by r²SCAN+rVV10 (69 atoms): 95 s on 16 vCPUs (AMD EPYC).", "HSE06+rVV10 single point in our DFT code, started from r²SCAN+rVV10's, with searches for lower electronic states (69 atoms): 24 s on one H200.", "r²SCAN+rVV10 relaxation of the solid metal in our DFT code (2 atoms): 7 s on 8 vCPUs (AMD EPYC)."]}